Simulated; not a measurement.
{"formula": "YZrF7", "space_group": "P2_1", "property": "large polarons", "method": {"name": "r²SCAN, by Fröhlich's model and Feynman's solution of it, from the band masses, the Born charges and the vibrations at Γ", "program": "dft", "known_error": "In our tests on six simple semiconductors and halides, the electrons' coupling lay within 20% of the value that follows from measurements in five (listed by Devreese, arXiv:cond-mat/0004497) and was half of it in CuCl (whose measured phonon we took from memory), and holes, edges of d or f bands and compounds of Pb, Bi or Po weren't tested."}, "notes": ["Masses are in electron masses, at the polar phonons' energy from each band edge, and α is the Fröhlich coupling. The model leaves out short-range forces, which can trap a carrier whatever its α.", "Here k is in the reciprocal vectors of the cell that is given.", "The remaining notes are on the crystal's structure and ground state.", "The gap of a halide in r²SCAN is typically 25 to 35% too narrow, by our tests."], "caution": "Some of these results are doubtful; see the notes after them.", "values": {"electron_frohlich_coupling": 9.72, "electron_polaron_binding_meV": null, "electron_polaron_mass_m_e": null, "hole_frohlich_coupling": 23.8, "hole_polaron_binding_meV": null, "hole_polaron_mass_m_e": null, "mean_longitudinal_polar_phonon_meV": 54}, "structure": {"cell": {"a": 6.038, "b": 5.767, "c": 8.218, "beta": 103.09}, "sites": [["Y", "2a", 0.1521, 0, 0.1869], ["Zr", "2a", 0.316, 0.9925, 0.7258], ["F", "2a", 0.0378, 0.2933, 0.0179], ["F", "2a", 0.0686, 0.2314, 0.7087], ["F", "2a", 0.1004, 0.721, 0.7095], ["F", "2a", 0.2657, -0.0017, 0.4759], ["F", "2a", 0.3626, 0.9909, 0.9755], ["F", "2a", 0.4375, 0.2535, 0.265], ["F", "2a", 0.4311, 0.7294, 0.2541]], "relaxed_in": "r²SCAN", "starting_structure": "a calculated one from the Materials Project"}, "ground_state": {"method": "r²SCAN", "program": "dft", "energy_above_hull_meV_per_atom": 19, "magnetic_order": "none"}, "notes_on_the_results": {"notes": ["ε∞ is 2.22 and ε₀ is 7.84, and 1/ε∞ − 1/ε₀, as a mean over directions, is 0.322. The longitudinal polar modes that screen most lie between 31 and 79 meV.", "Electrons, at Γ: the conductivity mass is 2.8, and α uses ⟨√m⟩² = 3.4. Summed over the polar modes, α is 9.72, and with a mean phonon of 55 meV the length √(ħ/2mω) is 4.5 Å. The polaron is bound by 704 meV, and its mass is 790. With the band's anisotropy, the coupling is taken to add to the polaron's mass as α = 11.97 would in a round band. By direction and band, the masses run from about 1.9 to 20 or more, so one mass stands for them only roughly. The polaron's binding and mass count as no value, since so strongly coupled a carrier may well trap itself and hop, which a large polaron's model doesn't describe.", "Holes, at the zone-boundary point k = (0.5, 0, −0.5): the conductivity mass is 12, and α uses ⟨√m⟩² = 21. Summed over the polar modes, α is 23.76, and with a mean phonon of 55 meV the length √(ħ/2mω) is 1.8 Å. The polaron is bound by 3430 meV, and its mass is 330000. With the band's anisotropy, the coupling is taken to add to the polaron's mass as α = 34.39 would in a round band. By direction and band, the masses run from about 5.0 to 190 or more, so one mass stands for them only roughly. The polaron's binding and mass count as no value, since so strongly coupled a carrier may well trap itself and hop, which a large polaron's model doesn't describe.", "The remaining notes are on the crystal's structure and ground state.", "Another structure of this formula, one built by analogy in space group P2_1/c, lies 5 meV per atom below the crystal."]}, "run_times": {"this_property": ["r²SCAN DFPT Γ-point phonons, permittivity and Born charges with their ground state (18 atoms, 36 k-points, further k-points of its own for the field's response): 43 s on 16 vCPUs (AMD EPYC).", "r²SCAN single point with band energies, 2 runs (18 atoms, 36 k-points, bands at 105 k-points): 18 to 20 s each on 16 vCPUs (AMD EPYC).", "r²SCAN single point with band energies (18 atoms, 36 k-points, bands at 10 k-points): 16 s on 4 vCPUs (AMD EPYC).", "Together these used 23 vCPU-minutes."]}}